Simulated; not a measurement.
{"formula": "Cs2SeS", "space_group": "P2_1/c", "property": "relaxed structure and formation energy", "method": {"name": "r²SCAN+rVV10", "program": "dft", "known_error": "On compounds with a large volume per atom in our tests, it missed measured formation enthalpies by 0.06 eV per atom and volumes by 1.7% on average. Its competing phases and elements may have used any of our builds. Put on one zero, their energies agreed within 0.13 meV per atom in nine of ten, but about one magnetic run in fifty ended in another state."}, "notes": ["A learned potential took the relaxation's first steps, and DFT finished it. No distortion of lower symmetry was looked for, except any that an order of spins or orbitals brings, so the crystal may be unstable against one.", "The hull is built from a list of measured and predicted phases of these elements, in the same method. Most of those were relaxed by a learned potential and then loosely by DFT, which in a few left the potential's cell as it was.", "A label such as Cs1 counts that element's sites, in the structure's order.", "The formation energy is relative to bcc Cs, trigonal Se and orthorhombic S₈.", "The gap in r²SCAN+rVV10 is typically 20 to 30% too narrow, by our tests."], "caution": "Some of these results are doubtful; see the notes after them.", "values": {"formation_energy_eV_per_atom": -1.131, "energy_above_hull_meV_per_atom": 39, "cohesive_energy_eV_per_atom": 2.96, "band_gap_eV": 2.05, "gap_is_direct": false, "least_direct_gap_eV": 2.2, "density_g_per_cm3": 3.97, "volume_Å3_per_atom": 39.43, "magnetic_order": "none", "dimensions_of_bonding": 3, "is_polar": false, "nearest_neighbours_Å": {"Se–S": 2.29, "Cs–S": 3.38}, "neighbours": {"Cs1": "4 S at 3.38 to 3.53 Å and 2 Se at 3.56 and 3.64 Å", "Cs2": "2 S at 3.48 and 3.53 Å, 5 Se (4 at 3.60 to 3.76 and 1 at 4.41 Å) and 4 Cs (1 at 3.83, 1 at 4.05 and 2 at 4.09 Å) [1 more S at 4.45 Å]", "Se": "1 S at 2.29 Å and 7 Cs (6 at 3.56 to 3.76 and 1 at 4.41 Å)", "S": "1 Se at 2.29 Å and 6 Cs at 3.38 to 3.53 Å"}, "lowest_mixture_of_other_formulas": [{"formula": "Cs2S2", "space_group": "Pbam", "share_of_atoms": 0.5, "formation_energy_eV_per_atom": -1.16, "structure_is_by_analogy": true}, {"formula": "Cs2Se2", "space_group": "Pbam", "share_of_atoms": 0.5, "formation_energy_eV_per_atom": -1.179, "structure_is_by_analogy": true}], "energy_above_that_mixture_meV_per_atom": 39}, "structure": {"cell": {"a": 8.595, "b": 5.982, "c": 12.328, "beta": 95.68}, "sites": [["Cs", "4e", -0.0009, 0.2188, 0.1195], ["Cs", "4e", 0.4324, 0.5326, 0.8483], ["Se", "4e", 0.3475, 0.549, 0.5541], ["S", "4e", 0.1929, 0.7117, 0.1404]], "relaxed_in": "r²SCAN+rVV10", "before_relaxation": {"source": "a calculated one from the Alexandria database", "space_group": "P2_1/c", "cell": {"a": 8.713, "b": 6.486, "c": 13.208, "beta": 100.61}, "sites": [["Cs", "4e", 0.0043, 0.2079, 0.1152], ["Cs", "4e", 0.4862, 0.6256, 0.8503], ["Se", "4e", 0.3399, 0.6236, 0.5759], ["S", "4e", 0.1708, 0.704, 0.1584]]}}, "notes_on_the_results": {"notes": ["The crystal's relaxation moved far from the starting structure.", "The Cs₂S₂ in the mixture lies 13 meV per atom below a measured form, which is in space group Immm (COD 1529661).", "No moments survive from a start with parallel spins.", "The band gap is indirect, from Γ to the zone-boundary point k = (0.5, 0, 0). The least direct gap lies at a point near k = (0.4, 0, 0.16). Here k is in the reciprocal axes of the conventional cell."]}, "run_times": {"relaxation_and_ground_state": ["The learned potential PET-MAD, first guess at the structure, which DFT may not use (16 atoms): 18 s on 4 vCPUs (AMD EPYC).", "r²SCAN+rVV10 single point (16 atoms, 18 k-points, spin-polarised): 46 s on 4 vCPUs (Intel Xeon Platinum 8175M).", "r²SCAN+rVV10 relaxation (16 atoms, 18 k-points, 10 steps): 58 s on 4 vCPUs (Intel Xeon 6975P-C).", "r²SCAN+rVV10 relaxation, 2 runs (16 atoms, 2 steps): 5 s (18 k-points) and 7 s (60 k-points) on 16 vCPUs (AMD EPYC).", "r²SCAN+rVV10 single point with band energies, 2 runs (16 atoms, 18 k-points): 40 s (bands at 14 k-points) and 69 s (bands at 88 k-points) on 4 vCPUs (Intel Xeon).", "r²SCAN+rVV10 single point with band energies (16 atoms, 18 k-points, bands at 29 k-points): 13 s on 16 vCPUs (Intel Xeon).", "Together these used 22 vCPU-minutes."]}}